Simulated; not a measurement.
{"formula": "Ce2USe4", "space_group": "I-42d", "property": "Bader charges", "method": {"name": "r²SCAN+rVV10, with Bader's analysis of the density", "program": "our DFT code", "known_error": "In our tests on over 100 crystals, our DFT code's and VASP's mean charges of an element differed by 0.01 e in the median, and by about 0.3 e at most, in perchlorates, where our DFT code's match a calculation with all the electrons."}, "notes": ["A Bader charge is not an oxidation state: in a salt it's usually smaller, and in an alloy it also counts how the atoms share the space.", "Our own script averages the atoms' charges, and gives any maximum of the density on a bond between two like atoms of a non-metal or metalloid to those atoms.", "Electrons between the atoms, as in an electride, count as an atom's unless the density has a maximum there.", "The values leave out spin–orbit coupling.", "The remaining notes are on the crystal's structure and ground state.", "r²SCAN leaves the 4f electron of trivalent Ce at the Fermi level, which can make an insulator a metal. A partly filled 4f shell has several states in r²SCAN, and a calculation can end in one that is up to 0.1 eV per atom above the lowest.", "A partly filled 5f shell has several states in r²SCAN, and a calculation can end in one that is up to 0.1 eV per atom above the lowest, with another gap and another ranking of the magnetic orders.", "The ground state's moments on uranium are the spins alone, without the orbital moments that spin–orbit coupling brings. The real moments on uranium, and their order, may be quite different, or they may vanish.", "r²SCAN puts the filled 5f levels of uranium too high and the empty ones too low, which can close a gap, and then makes its magnetic order unreliable.", "r²SCAN+rVV10 can give a metal moments that are too large, or that the real one lacks, and can choose the wrong order."], "structure": {"cell": {"a": 8.939, "c": 8.895}, "sites": [["Ce", "8d", 0.3743, 0.25, 0.125], ["U", "4a", 0, 0, 0], ["Se", "16e", 0.0751, 0.1744, 0.2962]], "relaxed_in": "r²SCAN+rVV10", "starting_structure": "a calculated one from the Materials Project"}, "values": {"mean_charges_e": {"Ce": 1.67, "U": 1.71, "Se": -1.26}, "mean_basin_volumes_Å3": {"Ce": 20.8, "U": 22.3, "Se": 28.4}}, "ground_state": {"method": "r²SCAN+rVV10", "program": "our DFT code", "energy_above_hull_meV_per_atom": 3, "magnetic_order": "ferromagnetic"}, "run_times": {"this_property": ["Our DFT code, r²SCAN+rVV10 single point with Bader charges (14 atoms, 256 k-points, spin-polarised): 8.6 min on 16 vCPUs (Intel Xeon)."]}}